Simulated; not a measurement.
{"series": "Permittivity and gap: perovskite BaZrO₃ with 1 In for Zr in 8 formula units, made neutral, in the lowest arrangement found, stress-free", "what_changes": "what makes it neutral", "about": "These values are gathered from the members' own records, and the series may have further members that aren't given here. A pair of members is compared in the methods that have both. The methods disagree on it if two put it in opposite orders, each by more than any stated margin, and it's otherwise too close to tell if one is within that margin. Signs are counted likewise. A percentage is null where the mean size is within the margin. Agreement between methods doesn't show that they're right.", "quantities": [{"quantity": "1000 over the mean static permittivity", "methods_and_checks": ["DFT in VASP at 0 K, in small ordered cells, from structures that the learned potential PET-MAD proposed. Each functional has its own relaxations. A ferroelectric cell's permittivity is that of one frozen domain. So a dopant or strain that makes it more polar can lower it here, and yet raise it at room temperature, by bringing the Curie point nearer. No such permittivity has a check against measurements. Of the checks against measurements that bear on such cells, r²SCAN+rVV10 passed 2 and missed 1, as the members' records say. It missed the check of changes with doping and alloying. A doped cell is one arrangement in one shape of cell, either of which can decide the sign of a change."], "members": [{"member": "1 F for O", "note": "By formal charges, its ions' shifts give a polarisation in µC/cm² of 1.7 in r²SCAN+rVV10, 1.7 in PBEsol and 1.7 in the LDA. Its own record lists a doubt.", "r²SCAN+rVV10": 24.7, "PBEsol": 22.0, "LDA": 24.6}, {"member": "1 Nb for Zr", "note": "As the cell repeats, its added Nb and In atoms form endless rows of sites under 4 Å apart. Its own record lists a doubt.", "r²SCAN+rVV10": 16.1, "PBEsol": 13.9, "LDA": 18.2}, {"member": "1 Ta for Zr", "note": "As the cell repeats, its added Ta and In atoms form endless rows of sites under 4 Å apart. Its own record lists a doubt.", "r²SCAN+rVV10": 20.0, "PBEsol": 17.5, "LDA": 20.6}, {"member": "1 interstitial H", "note": "By formal charges, its ions' shifts give a polarisation in µC/cm² of 1.4 in r²SCAN+rVV10, 1.3 in PBEsol and 1.1 in the LDA.", "r²SCAN+rVV10": 24.8, "PBEsol": 21.5, "LDA": 24.5}], "agreement": {"margin": 0.4, "all methods": {"on_each_member's_sign": {"agree": 4, "disagree": 0}, "on_each_pair's_order": {"agree": 5, "disagree": 0, "too_close_to_tell": 1}}, "PBEsol against r²SCAN+rVV10": {"on_each_member's_sign": {"agree": 4, "disagree": 0}, "on_each_pair's_order": {"agree": 5, "disagree": 0, "too_close_to_tell": 1}, "mean_difference": -2.68, "mean_absolute_difference_as_percent_of_the_mean_size": 12.5, "mean_absolute_difference_in_changes_between_members_as_percent_of_their_mean_size": 11.4}, "LDA against r²SCAN+rVV10": {"on_each_member's_sign": {"agree": 4, "disagree": 0}, "on_each_pair's_order": {"agree": 5, "disagree": 0, "too_close_to_tell": 1}, "mean_difference": 0.575, "mean_absolute_difference_as_percent_of_the_mean_size": 3.6, "mean_absolute_difference_in_changes_between_members_as_percent_of_their_mean_size": 25.6}}}, {"quantity": "the permittivity between fields of ±1 MV/cm along the most polarisable axis", "methods_and_checks": ["DFT in VASP at 0 K, in small ordered cells, from structures that the learned potential PET-MAD proposed. Each functional has its own relaxations. For such cells it has no check against measurements. A doped cell is one arrangement in one shape of cell, either of which can decide the sign of a change."], "members": [{"member": "1 F for O", "note": "Its own record lists a doubt.", "r²SCAN+rVV10": 44.1, "PBEsol": 50.9, "LDA": 44.9}, {"member": "1 Nb for Zr", "note": "As the cell repeats, its added Nb and In atoms form endless rows of sites under 4 Å apart. Its own record lists a doubt.", "r²SCAN+rVV10": 64.2, "PBEsol": 74.9, "LDA": 58.9}, {"member": "1 Ta for Zr", "note": "As the cell repeats, its added Ta and In atoms form endless rows of sites under 4 Å apart. Its own record lists a doubt.", "r²SCAN+rVV10": 52.5, "PBEsol": 61.2, "LDA": 51.2}, {"member": "1 interstitial H", "r²SCAN+rVV10": 45.7, "PBEsol": 54.1, "LDA": 46.6}], "agreement": {"margin": 1.8, "all methods": {"on_each_member's_sign": {"agree": 4, "disagree": 0}, "on_each_pair's_order": {"agree": 5, "disagree": 0, "too_close_to_tell": 1}}, "PBEsol against r²SCAN+rVV10": {"on_each_member's_sign": {"agree": 4, "disagree": 0}, "on_each_pair's_order": {"agree": 5, "disagree": 0, "too_close_to_tell": 1}, "mean_difference": 8.65, "mean_absolute_difference_as_percent_of_the_mean_size": 16.8, "mean_absolute_difference_in_changes_between_members_as_percent_of_their_mean_size": 17.9}, "LDA against r²SCAN+rVV10": {"on_each_member's_sign": {"agree": 4, "disagree": 0}, "on_each_pair's_order": {"agree": 5, "disagree": 0, "too_close_to_tell": 1}, "mean_difference": -1.23, "mean_absolute_difference_as_percent_of_the_mean_size": 4.0, "mean_absolute_difference_in_changes_between_members_as_percent_of_their_mean_size": 30.8}}}, {"quantity": "the gap, in eV", "methods_and_checks": ["DFT in VASP at 0 K, in small ordered cells, from structures that the learned potential PET-MAD proposed. Each functional has its own relaxations, but for the hybrids and any G₀W₀, which are on the r²SCAN+rVV10 structures. Of the checks against measurements that bear on such cells, HSE06 passed 1 and missed none, as the members' records say. A doped cell is one arrangement in one shape of cell, either of which can decide the sign of a change."], "members": [{"member": "1 F for O", "note": "Its own record lists a doubt.", "r²SCAN+rVV10": 3.7, "PBEsol": 3.19, "LDA": 3.16, "HSE06": 4.71, "dielectric-dependent hybrid": 5.09}, {"member": "1 Nb for Zr", "note": "As the cell repeats, its added Nb and In atoms form endless rows of sites under 4 Å apart. Its own record lists a doubt.", "r²SCAN+rVV10": 2.95, "PBEsol": 2.52, "LDA": 2.46, "HSE06": 3.97, "dielectric-dependent hybrid": 4.28}, {"member": "1 Ta for Zr", "note": "As the cell repeats, its added Ta and In atoms form endless rows of sites under 4 Å apart. Its own record lists a doubt.", "r²SCAN+rVV10": 3.27, "PBEsol": 2.78, "LDA": 2.71, "HSE06": 4.28, "dielectric-dependent hybrid": 4.62}, {"member": "1 interstitial H", "r²SCAN+rVV10": 3.69, "PBEsol": 3.21, "LDA": 3.21, "HSE06": 4.71, "dielectric-dependent hybrid": 5.07}], "agreement": {"margin": 0.02, "all methods": {"on_each_member's_sign": {"agree": 4, "disagree": 0}, "on_each_pair's_order": {"agree": 5, "disagree": 0, "too_close_to_tell": 1}}, "PBEsol against r²SCAN+rVV10": {"on_each_member's_sign": {"agree": 4, "disagree": 0}, "on_each_pair's_order": {"agree": 5, "disagree": 0, "too_close_to_tell": 1}, "mean_difference": -0.478, "mean_absolute_difference_as_percent_of_the_mean_size": 14.0, "mean_absolute_difference_in_changes_between_members_as_percent_of_their_mean_size": 9.4}, "LDA against r²SCAN+rVV10": {"on_each_member's_sign": {"agree": 4, "disagree": 0}, "on_each_pair's_order": {"agree": 5, "disagree": 0, "too_close_to_tell": 1}, "mean_difference": -0.518, "mean_absolute_difference_as_percent_of_the_mean_size": 15.2, "mean_absolute_difference_in_changes_between_members_as_percent_of_their_mean_size": 10.9}, "HSE06 against r²SCAN+rVV10": {"on_each_member's_sign": {"agree": 4, "disagree": 0}, "on_each_pair's_order": {"agree": 5, "disagree": 0, "too_close_to_tell": 1}, "mean_difference": 1.02, "mean_absolute_difference_as_percent_of_the_mean_size": 29.8, "mean_absolute_difference_in_changes_between_members_as_percent_of_their_mean_size": 1.5}, "dielectric-dependent hybrid against r²SCAN+rVV10": {"on_each_member's_sign": {"agree": 4, "disagree": 0}, "on_each_pair's_order": {"agree": 5, "disagree": 0, "too_close_to_tell": 1}, "mean_difference": 1.36, "mean_absolute_difference_as_percent_of_the_mean_size": 40.0, "mean_absolute_difference_in_changes_between_members_as_percent_of_their_mean_size": 7.9}}}]}